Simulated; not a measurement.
{"formula": "ZrNiZn4", "space_group": "Pmma", "property": "relaxed structure and formation energy", "method": {"name": "r²SCAN", "program": "dft", "known_error": "On alloys and other crystals with few anions or none in our tests, it missed measured formation enthalpies by 0.05 eV per atom and volumes by 1.5% on average. Its competing phases and elements may have used any of our builds. Put on one zero, their energies agreed within 0.13 meV per atom in nine of ten, but about one magnetic run in fifty ended in another state."}, "notes": ["A learned potential took the relaxation's first steps, and DFT finished it. No distortion of lower symmetry was looked for, except any that an order of spins or orbitals brings, so the crystal may be unstable against one.", "The hull is built from a list of measured and predicted phases of these elements, in the same method. Most of those were relaxed by a learned potential and then loosely by DFT, which in a few left the potential's cell as it was.", "In our tests the cohesive energies of 22 transition metals missed by 0.4 eV per atom on average, and a compound carries its elements' errors in proportion.", "The states at the Fermi level are averaged over about 0.1 eV.", "A label such as Zn1 counts that element's sites, in the structure's order.", "The formation energy is relative to ω-Zr (lower in r²SCAN than its usual form), ferromagnetic fcc Ni and hcp Zn.", "Our list of phases has no other structure of this formula, so none was compared."], "values": {"formation_energy_eV_per_atom": -0.285, "energy_above_hull_meV_per_atom": 25, "cohesive_energy_eV_per_atom": 2.99, "band_gap_eV": 0.0, "states_at_fermi_level_per_eV_per_atom": 0.47, "unenhanced_sommerfeld_coefficient_mJ_per_K2_per_mol_of_atoms": 1.1, "density_g_per_cm3": 7.68, "volume_Å3_per_atom": 14.82, "magnetic_order": "none", "dimensions_of_bonding": 3, "is_polar": false, "nearest_neighbours_Å": {"Ni–Zn": 2.3, "Zr–Ni": 2.51, "Zn–Zn": 2.53}, "neighbours": {"Zr": "1 Ni at 2.51 Å, 12 Zn at 2.90 to 3.12 Å and 2 Zr at 3.71 Å [2 more Ni at 3.49 Å]", "Ni": "8 Zn (2 at 2.30, 4 at 2.45 and 2 at 2.75 Å) and 1 Zr at 2.51 Å", "Zn1": "2 Ni at 2.30 Å (180° apart), 8 Zn (4 at 2.63 and 4 at 2.92 Å) and 2 Zr at 3.01 Å", "Zn2": "8 Zn (4 at 2.63 and 4 at 2.72 Å), 2 Ni at 2.75 Å and 2 Zr at 2.98 Å", "Zn3": "2 Ni at 2.45 Å, 6 Zn at 2.53 to 2.92 Å and 4 Zr (2 at 2.90 and 2 at 3.12 Å)"}, "lowest_mixture_of_other_formulas": [{"formula": "ZrNi2Zn3", "space_group": "P6/mmm", "share_of_atoms": 0.441, "formation_energy_eV_per_atom": -0.357, "structure_is_from": "Alexandria"}, {"formula": "ZrZn3", "space_group": "P6_3/mmc", "share_of_atoms": 0.333, "formation_energy_eV_per_atom": -0.322, "structure_is_from": "the Materials Project"}, {"formula": "ZrNi2Zn20", "space_group": "Fd-3m", "share_of_atoms": 0.226, "formation_energy_eV_per_atom": -0.199, "structure_is_from": "the Materials Project"}], "energy_above_that_mixture_meV_per_atom": 25}, "structure": {"cell": {"a": 6.717, "b": 4.017, "c": 6.59}, "sites": [["Zr", "2e", 0.25, 0, 0.3799], ["Ni", "2e", 0.25, 0, 0.7612], ["Zn", "2a", 0, 0, 0], ["Zn", "2f", 0.25, 0.5, 0.0453], ["Zn", "4j", 0.0555, 0.5, 0.6837]], "relaxed_in": "r²SCAN", "before_relaxation": {"source": "a calculated one from the Alexandria database", "space_group": "Pmma", "cell": {"a": 6.867, "b": 4.05, "c": 6.644}, "sites": [["Zr", "2e", 0.25, 0, 0.3798], ["Ni", "2e", 0.25, 0, 0.7617], ["Zn", "2a", 0, 0, 0], ["Zn", "2f", 0.25, 0.5, 0.0485], ["Zn", "4j", 0.0553, 0.5, 0.6829]]}}, "notes_on_the_results": {"notes": ["The relaxed crystal is itself among the listed phases, one from Alexandria.", "No lower state came from starting with parallel or opposed spins."]}, "run_times": {"relaxation_and_ground_state": ["The learned potential PET-OMat, first guess at the structure, which DFT may not use (12 atoms): 7 s on 4 vCPUs (AMD EPYC).", "r²SCAN single point, 12 runs: from 11 s (12 atoms, 192 k-points, light settings) to 1.7 min (12 atoms, 180 k-points, spin-polarised, light settings) on 4 vCPUs, summing to 7.6 min.", "r²SCAN relaxation (12 atoms, 224 k-points, 6 steps): 26 s on 4 vCPUs (Intel Xeon Platinum 8488C).", "r²SCAN single point with band energies (12 atoms, 250 k-points, bands at 238 k-points): 44 s on 4 vCPUs (Intel Xeon Platinum 8488C).", "Together these used 35 vCPU-minutes."]}}